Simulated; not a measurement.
{"formula": "LaZn3As3", "space_group": "Pnma", "property": "point defect", "of": {"defect": "Mg on La's site"}, "method": {"name": "r²SCAN supercell at one k-point, searched from several starting structures in PBEsol, corrected for its size, and set against HSE06's band edges", "program": "VASP 6.6.1, with our DFT code for the band edges and the permittivity, and pydefect 0.10.1 for the correction", "known_error": "Twenty-four acceptors' levels were 0.26 eV from measured ones on average, and mostly too deep; formation energies were 0.5 eV off for Schottky and Frenkel pairs, nearly all in halides, and a like calculation of neutral oxygen vacancies was 0.8 eV off."}, "notes": ["Charges from +1 to −1 were calculated, in a supercell of 84 atoms whose images lie 11.6 Å apart. There, at one mean-value k-point, away from Γ, VASP relaxed eight defect structures with PBEsol, and then, with r²SCAN, the best at each charge that the defect held. A relaxation stops, often at its first step in the second functional, once it is predicted to gain under 4 meV more in the first or 8 meV in the second, and that gain is counted. One that runs out of steps may have up to 50 meV left. The size correction (after Kumagai and Oba) uses a static permittivity of 23 to 32 by axis, from our DFT code's perturbation theory with r²SCAN. That functional gives this crystal a direct gap of only 0.50 eV, so the permittivity is a rough one, from a coarse k-mesh that avoids the points of high symmetry.", "Only the nearest neighbours are listed, so longer bonds may be left out."], "caution": "Some of these results are doubtful; see the notes after them.", "structure": {"cell": {"a": 12.613, "b": 4.1, "c": 11.563}, "sites": [["La", "4c", 0.1622, 0.25, 0.0602], ["Zn", "4c", 0.0511, 0.25, 0.7655], ["Zn", "4c", 0.2211, 0.25, 0.3485], ["Zn", "4c", 0.4339, 0.25, 0.9643], ["As", "4c", 0.138, 0.25, 0.5664], ["As", "4c", 0.3543, 0.25, 0.7634], ["As", "4c", 0.4139, 0.25, 0.382]], "relaxed_in": "r²SCAN", "starting_structure": "a measured one from the Crystallography Open Database"}, "values": {"host_band_gap_eV": 0.44, "stable_charges": [0, -1], "transition_levels": [{"charges": "0/-1", "above_valence_band_eV": 0.01, "below_conduction_band_eV": 0.44, "kind": "shallow acceptor"}], "formation_energy_with_fermi_level_at_valence_band_top_eV": {"0": 0.82, "-1": 0.83}, "formation_energy_with_fermi_level_in_mid_gap_eV": 0.6, "growth_for_these_energies": {"favours_the_defect": "most", "chemical_potentials_from_elements_at_0_K_eV": {"Mg": -1.28, "La": -3.71}, "in_equilibrium_with": ["solid Zn₃As₂ from the Materials Project", "solid ZnAs₂ from the Materials Project", "solid MgZn₂As₂ (structure by analogy)"]}}, "ground_state": {"method": "r²SCAN", "program": "our DFT code", "energy_above_hull_meV_per_atom": 0, "magnetic_order": "none"}, "notes_on_the_results": {"notes": ["Aligned by the mean electrostatic potential, HSE06's valence-band top lies 0.08 eV below r²SCAN's, and its conduction-band bottom 0.02 eV above r²SCAN's, whose gap is 0.35 eV with the supercell's settings. Unless it is said below, a deep level stays put while those edges move, so its depth changes by that edge's shift.", "The level (0/−1) is shallow: no deeper state of its hole was found by a search that began in PBEsol, and a hydrogen-like model with a calculated band mass of 0.4 free-electron masses binds it by under 0.01 eV.", "At a charge of −1, it has 5 As at 2.61 to 3.08 Å and 2 Zn at 3.53 Å, where La had 7 As at 3.06 to 3.25 Å and 5 Zn at 3.42 to 3.69 Å (of which 3 Zn are now 3.80 to 4.26 Å away and 2 As are now 3.91 to 3.94 Å away), and lies 0.8 Å off the site.", "Much of the conduction-band bottom lies on La, whose 4f levels r²SCAN misplaces, so the defect's levels are less sure than usual.", "Another form of this crystal is 3 meV per atom lower, so this one may be unstable to a distortion that this supercell can't hold.", "The remaining notes are on the crystal's structure and ground state.", "In r²SCAN, a gap as narrow as this crystal's is often half the real one, or less."]}, "run_times": {"this_property": ["Our DFT code, r²SCAN single point (28 atoms, 20 k-points): 16 s on 4 vCPUs (Intel Xeon 6975P-C).", "Our DFT code, HSE06 single point with band energies (28 atoms, 24 k-points, bands at 1 k-point): 7.1 min on 32 vCPUs (Intel Xeon).", "Our DFT code, r²SCAN single point with band energies (28 atoms, 32 k-points, bands at 4 k-points): 42 s on 4 vCPUs (Intel Xeon).", "Our DFT code, r²SCAN DFPT permittivity and Born charges with their ground state (28 atoms, 12 k-points): 12 min on 16 vCPUs (Intel Xeon).", "Our DFT code, r²SCAN DFPT Γ-point phonons with their ground state (28 atoms, 12 k-points): 39 min on 16 vCPUs (Intel Xeon).", "pydefect, finite-size charge corrections, 7 runs: 2 s each on 4 vCPUs, summing to 14 s.", "Its runs, timed or not, include those on the perfect crystal, and any on an element, but not those behind its hull of competing phases."]}}